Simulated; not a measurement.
{"formula": "PbCo2F8", "space_group": "I-42m", "property": "magnetic ground state among collinear orders", "method": {"name": "r²SCAN+U (U = 2.3 eV on Co)", "program": "dft", "known_error": "On oxides and halides with a U in our tests, it told rightly whether a magnet has a net moment or is an antiferromagnet in 158 of 184, missed measured ordered moments by 0.3 μB on average, and gave an order to 10 of 11 that really have none. Its competing phases and elements may have used any of our builds. Put on one zero, their energies agreed within 0.13 meV per atom in nine of ten, but about one magnetic run in fifty ended in another state."}, "notes": ["The moments are spins alone, and a site's is that within a sphere whose radius is about 0.4 of its atom's shortest bond.", "A label such as F1 counts that element's sites, in the structure's order.", "The values with spin–orbit coupling rest on a further run, with no atom moved and the spins started along c. All the others leave it out.", "In our tests on five chlorides and bromides, the gap in r²SCAN with a U was up to 1.5 eV too narrow. We have tested no fluoride, whose gap may be several eV too narrow."], "caution": "Some of these results are doubtful; see the notes after them.", "structure": {"cell": {"a": 4.794, "c": 12.549}, "sites": [["Pb", "2a", 0, 0, 0], ["Co", "4e", 0, 0, 0.3049], ["F", "8i", 0.1948, 0.1948, 0.4073], ["F", "8i", 0.2054, 0.2054, 0.1966]], "relaxed_in": "r²SCAN+U (U = 2.3 eV on Co)", "starting_structure": "a calculated one from the Open Quantum Materials Database"}, "values": {"magnetic_order": "antiferromagnetic", "kind_of_order_is_decided_in_this_method": true, "net_moment_μB_per_formula_unit": 0.0, "site_moments_μB": {"Co": [3.09, -3.09], "F1": [0.14, -0.14]}, "with_spin_orbit": {"sizes_of_spin_moments_μB": {"Co": 3.09}}, "without_it_on_the_same_k_points": {"sizes_of_spin_moments_μB": {"Co": 3.09}}, "list_of_orders": [{"order": "the ground state's order (spins opposed in all of the Co–Co pairs at 3.66 Å, none at 4.80 Å and all at 4.89 Å)", "energy_meV_per_magnetic_atom": -46}, {"order": "spins opposed in all of the Co–Co pairs at 3.66 Å, none at 4.80 Å and none at 4.89 Å", "energy_meV_per_magnetic_atom": -44}, {"order": "spins opposed in half of the Co–Co pairs at 3.66 Å, half at 4.80 Å and all at 4.89 Å", "energy_meV_per_magnetic_atom": -28}, {"order": "spins opposed in half of the Co–Co pairs at 3.66 Å, half at 4.80 Å and none at 4.89 Å", "energy_meV_per_magnetic_atom": -28}, {"order": "parallel spins", "energy_meV_per_magnetic_atom": 0}]}, "ground_state": {"method": "r²SCAN+U", "program": "dft", "energy_above_hull_meV_per_atom": 25}, "notes_on_the_results": {"notes": ["By their coarse meshes of k-points, the list's energies can be several meV off.", "The crystal's relaxation began in space group I-4 with 11 atoms in the primitive cell, and ended within 0.03 Å of the higher symmetry of space group I-42m.", "By learned potentials' estimate, a mixture with Pb₅Co₃F₁₉ (structure by analogy, space group Cc), which is large and not calculated here, lies about 8 meV per atom below the lowest calculated mixture of competing phases. That is too little for an estimate to count, so the energy above the hull may be too low. The estimate rests on a structure that a learned potential relaxed, and DFT didn't.", "Spins are opposed in all of the Co–Co pairs at 3.66 Å and in none at 4.79 Å. The spins form alternating (101) layers, 1.8 to 2.7 Å apart.", "This is the lowest state found from 14 collinear starts. The list's distances and energies, per Co, are from rougher runs with fewer k-points, on the structure relaxed from parallel spins. With the two compared states relaxed and with the full k-points, this state lies 48 meV per Co below parallel spins. The list leaves out further states, from −26 up.", "The electrons with a U may settle in several states, and this is the lowest that a search found in this cell."]}}